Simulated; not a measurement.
{"material": "amorphous Hf₆₇Zr₂₀Si₁₃ oxide", "family": "amorphous high-κ oxides", "design": {"base": "Hf", "second": "Zr", "second_percent": 20, "third": "Si", "third_percent": 13, "fourth": null, "fourth_percent": 0, "nitrogen": 0}, "nominal_atomic_percent": {"Hf": 22.33, "O": 66.67, "Si": 4.33, "Zr": 6.67}, "method": "One cell of this glass, which learned potentials quenched from the melt and DFT then relaxed. One cell's values scatter about the glass's. Springs kept the hot anions from pairing. So fast a quench leaves more disorder than a real glass has, and the composition may really crystallise or unmix. VASP then calculated the cells in r²SCAN+rVV10 at one k-point, without spin. A cell counts as relaxed if no force is over 0.15 eV/Å. A learned potential proposes how the ions follow a strain or a field, and directions in which it slides are pinned. That can leave one cell's modulus a fifth too high. The moduli are Voigt's averages, an upper bound. Neighbours are counted within 1.32 times the cation's usual distance to its three nearest anions, and their means are over the cations. The mean bond length averages each kind of bond's median. The formation energy is from the elements' crystals and molecules, whose runs had their own cutoff and k-meshes, with no correction. The electrons' responses are plain r²SCAN's. The spectrum is of independent electrons on a finer mesh, with the empty bands raised by HSE06's shift. Tauc's line is fitted where α is 30,000 to 200,000 per cm, and no gap is given where it ends well below the cells' lowest transitions. The index is at 633 nm, from ε∞ in a finite field, with that spectrum's dispersion.", "check_against_measurements": {"summary": "Against measurements on dense films and bulk glasses of oxides and oxynitrides, this method's mean error, and its root-mean-square error in a change, were: density 1% low and 5% (45 cases); Young's modulus 18% low and 21% (29 cases); index 1% high and 3% (34 cases); dielectric constant κ 3% low and 37% (76 cases); Tauc gap 13% low and 23% (31 cases, and 1 with no value). Over amorphous materials of all sorts, they were 1% high and 2% for 50 bond lengths, and 1% high and 13% for 53 coordination numbers. No formation energy or thermal conductivity was compared.", "properties": {"density": {"bar": "met", "least_change_taken_as_resolved": "12%"}, "Young's modulus": {"bar": "missed, with an error in a change of 21% (23% among films), against a bar of 11% and 64% for predicting no change", "least_change_taken_as_resolved": "26%"}, "refractive index": {"bar": "missed, with an error in a change of 4.1% among films, against a bar of 3.5% and 19% for predicting no change", "least_change_taken_as_resolved": "7%"}, "dielectric constant κ": {"bar": "missed, with an error in a change of 37% (45% among films), against a bar of 15% and 90% for predicting no change", "least_change_taken_as_resolved": "57%"}, "Tauc gap": {"bar": "missed, with an error in a change of 23%, against a bar of 9% and 39% for predicting no change", "least_change_taken_as_resolved": "26%"}, "mean bond length": {"bar": "missed, with an error in a change of 2.7% among films, against a bar of 2% and 22% for predicting no change", "least_change_taken_as_resolved": "4%"}, "mean coordination number": {"bar": "missed, with an error in a change of 13% (15% among films), against a bar of 10% and 69% for predicting no change", "least_change_taken_as_resolved": "17%"}}}, "atoms_in_the_cell": {"Hf": 23, "O": 68, "Si": 4, "Zr": 7}, "density_g_per_cm3": 7.861, "youngs_modulus_gpa": 155.249, "mean_coordination": 6.412, "mean_bond_length_angstrom": 2.085, "formation_energy_ev_per_atom": -3.617, "static_dielectric_constant": 18.021, "refractive_index": 2.058, "tauc_gap_ev": 5.4, "bulk_modulus_gpa": 131.974, "shear_modulus_gpa": 59.531, "electronic_dielectric_constant": 4.113, "hse06_gap_between_levels_at_gamma_ev": 5.235, "failures": [], "structure_from_the_learned_potential": {"cubic_cell_side_angstrom": 10.852, "positions_angstrom": {"Hf": [[2.746, 6.59, 5.237], [2.966, 5.474, 9.588], [1.318, 0.097, 0.916], [0.488, 8.714, 6.195], [2.544, 2.13, 3.174], [8.848, 3.84, 8.93], [8.447, 3.569, 5.665], [9.616, 2.292, 2.305], [4.457, 10.448, 0.6], [5.672, 5.305, 6.473], [6.153, 10.31, 8.568], [8.049, 5.245, 1.648], [2.704, 5.207, 1.932], [2.63, 3.032, 6.373], [9.047, 10.608, 10.073], [0.012, 5.015, 3.83], [5.189, 7.104, 2.094], [10.795, 5.496, 0.17], [1.425, 8.702, 9.331], [7.044, 1.826, 0.657], [5.461, 3.861, 3.678], [10.649, 8.065, 2.88], [4.957, 7.584, 8.362]], "O": [[4.61, 3.454, 6.853], [2.698, 8.685, 5.403], [4.018, 2.413, 4.572], [10.759, 4.251, 9.382], [10.61, 8.553, 8.127], [6.405, 7.743, 3.705], [6.644, 2.571, 4.721], [0.98, 6.769, 9.853], [3.585, 0.332, 5.872], [5.956, 0.666, 1.781], [0.724, 9.29, 1.789], [5.288, 9.093, 1.848], [4.459, 1.171, 9.865], [1.319, 6.93, 6.823], [9.875, 3.512, 7.138], [10.048, 4.239, 1.792], [3.945, 3.53, 2.286], [0.843, 6.195, 2.114], [1.52, 4.701, 5.484], [10.571, 0.018, 6.701], [5.117, 5.536, 8.621], [4.283, 6.842, 6.563], [9.279, 1.55, 8.77], [4.694, 9.398, 7.262], [1.474, 1.877, 5.009], [6.332, 10.483, 4.654], [4.369, 5.042, 4.862], [3.463, 6.719, 3.189], [8.701, 5.049, 10.634], [9.856, 3.116, 4.197], [5.052, 9.282, 9.904], [8.777, 8.5, 9.897], [8.264, 9.618, 1.102], [9.654, 5.364, 5.538], [3.099, 0.552, 1.951], [7.185, 3.909, 7.448], [7.069, 6.811, 6.618], [1.561, 3.875, 3.037], [0.721, 7.087, 4.42], [7.024, 4.983, 4.867], [9.657, 7.206, 1.07], [1.863, 1.733, 10.625], [6.111, 5.279, 2.343], [7.624, 3.207, 2.046], [8.743, 8.606, 3.476], [8.699, 1.456, 6.042], [0.202, 9.741, 4.399], [7.023, 0.337, 10.118], [6.79, 8.406, 8.462], [9.252, 5.9, 8.196], [3.155, 7.491, 9.101], [8.931, 0.703, 3.366], [0.151, 10.274, 10.173], [0.591, 1.356, 2.494], [2.187, 4.582, 7.897], [3.823, 3.502, 9.711], [7.117, 7.128, 0.919], [1.852, 4.643, 0.219], [4.001, 6.168, 0.612], [9.328, 8.107, 5.989], [8.319, 10.301, 7.976], [2.638, 9.761, 10.747], [6.992, 3.142, 9.975], [9.026, 1.37, 0.578], [9.046, 6.016, 3.239], [2.596, 1.911, 8.022], [5.977, 1.225, 7.514], [2.039, 9.635, 7.578]], "Si": [[9.237, 0.698, 7.367], [3.01, 2.041, 9.59], [3.284, 9.749, 6.505], [8.383, 8.082, 0.549]], "Zr": [[8.041, 6.99, 4.776], [8.651, 7.772, 7.889], [5.521, 2.976, 8.604], [0.247, 5.228, 7.35], [5.462, 1.128, 5.525], [10.498, 0.759, 4.727], [7.077, 9.729, 3.002]]}}, "structure_relaxed_by_dft": {"cubic_cell_side_angstrom": 10.788, "positions_angstrom": {"Hf": [[2.721, 6.521, 5.162], [2.907, 5.5, 9.554], [1.287, 0.077, 0.944], [0.505, 8.645, 6.152], [2.517, 2.089, 3.157], [8.767, 3.8, 8.845], [8.387, 3.531, 5.614], [9.415, 2.249, 2.263], [4.427, 10.369, 0.632], [5.644, 5.286, 6.3], [6.157, 10.23, 8.47], [7.97, 5.243, 1.618], [2.686, 5.159, 1.904], [2.649, 2.909, 6.403], [8.987, 10.575, 10.04], [0.003, 4.945, 3.794], [5.14, 7.089, 2.114], [10.703, 5.438, 0.166], [1.437, 8.667, 9.287], [6.783, 1.831, 0.567], [5.466, 3.771, 3.538], [10.576, 7.986, 2.872], [4.954, 7.515, 8.244]], "O": [[4.611, 3.443, 6.665], [2.674, 8.662, 5.352], [4.026, 2.368, 4.485], [10.689, 4.216, 9.302], [10.573, 8.509, 8.082], [6.339, 7.685, 3.699], [6.643, 2.547, 4.674], [1.004, 6.723, 9.818], [3.532, 0.427, 5.937], [5.954, 0.646, 1.891], [0.683, 9.156, 1.693], [5.327, 9.043, 1.801], [4.601, 1.389, 10.261], [1.327, 6.866, 6.8], [9.828, 3.43, 7.076], [9.941, 4.178, 1.77], [3.912, 3.45, 2.194], [0.814, 6.126, 2.106], [1.562, 4.622, 5.458], [10.546, 0.024, 6.643], [5.095, 5.449, 8.485], [4.227, 6.766, 6.476], [9.204, 1.532, 8.709], [4.737, 9.307, 7.113], [1.455, 1.842, 4.994], [6.288, 10.406, 4.719], [4.382, 5.026, 4.679], [3.38, 6.72, 3.135], [8.616, 4.986, 10.55], [9.774, 3.046, 4.15], [4.923, 9.347, 9.74], [8.799, 8.462, 9.849], [8.261, 9.574, 1.113], [9.611, 5.303, 5.506], [3.055, 0.47, 2.015], [7.146, 3.937, 7.332], [6.97, 6.834, 6.561], [1.549, 3.831, 3.008], [0.726, 7.015, 4.402], [7.017, 4.956, 4.756], [9.565, 7.105, 1.067], [1.901, 1.783, 10.702], [6.024, 5.258, 2.254], [7.445, 3.184, 2.01], [8.682, 8.55, 3.456], [8.619, 1.41, 5.99], [0.19, 9.659, 4.335], [6.95, 0.256, 10.089], [6.767, 8.295, 8.543], [9.2, 5.858, 8.125], [3.158, 7.474, 9.004], [8.771, 0.632, 3.33], [0.17, 10.297, 10.092], [0.494, 1.32, 2.493], [2.186, 4.445, 7.873], [3.873, 3.646, 9.852], [7.056, 7.1, 0.889], [1.801, 4.597, 0.216], [3.934, 6.173, 0.58], [9.295, 8.05, 5.952], [8.289, 10.203, 7.913], [2.618, 9.695, 10.717], [6.946, 3.13, 9.801], [8.824, 1.42, 0.536], [9.004, 5.978, 3.215], [3.017, 1.933, 8.189], [5.915, 1.267, 7.547], [2.07, 9.589, 7.556]], "Si": [[9.198, 0.677, 7.31], [3.139, 2.156, 9.807], [3.285, 9.713, 6.456], [8.334, 8.047, 0.544]], "Zr": [[7.987, 6.971, 4.737], [8.618, 7.727, 7.858], [5.41, 3.125, 8.518], [0.262, 5.142, 7.286], [5.451, 1.161, 5.541], [10.417, 0.746, 4.662], [7.065, 9.779, 3.012]]}}, "run_times": ["melt and quench on the learned potential PET-MAD-S 1.6 (with VASP's single points, to correct its pressure), 6 runs (99 to 102 atoms): 6,994 to 7,560 s each on 4 vCPUs (AMD EPYC).", "r²SCAN+rVV10 relaxation in VASP, 6 runs (99 to 102 atoms): 458 to 1,005 s each on 16 vCPUs (AMD EPYC).", "r²SCAN response to a field in VASP, 4 runs (99 to 102 atoms): 974 to 2,151 s each on 16 vCPUs (AMD EPYC, Intel Xeon).", "r²SCAN+rVV10 force constants in VASP, 4 runs (99 to 102 atoms): 463 to 751 s each on 16 vCPUs (AMD EPYC, Intel Xeon).", "r²SCAN+rVV10 elastic constants in VASP, 6 runs (99 to 102 atoms): 769 to 1,354 s each on 16 vCPUs (AMD EPYC, Intel Xeon).", "HSE06 levels in VASP, 4 runs (99 to 102 atoms): 252 to 366 s each on 16 vCPUs (AMD EPYC).", "r²SCAN optical spectrum in VASP, 4 runs (99 to 102 atoms): 563 to 943 s each on 16 vCPUs (AMD EPYC)."]}